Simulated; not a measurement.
{"material": "amorphous SiO₂/largely crystalline HfO₂ with an oxide layer of 75% Ti and 25% Ge", "family": "dipole layers between amorphous silica and largely crystalline hafnia", "design": {"dopant": "Ti", "codopant": "Ge", "share": 25}, "added_cations_1e14_per_cm2": {"Ge": 1.81, "Ti": 5.44}, "method": "Learned potentials made this structure. NEP89 quenched the two films, and PET-MAD relaxed them, and then, with every mass set to 25 u, melted the middle of the stack at 5000 K, held it at 3200 K for 4.5 ps, cooled it to 1400 K in 9 ps and then to 100 K, and relaxed it. r²SCAN at 500 eV (PAW, Γ point, dipole correction) then relaxed it for up to 12 steps, towards 0.12 eV/Å. Atoms tagged 0 stayed where the potentials put them, and those tagged 2 moved as one body. The undoped stacks' and crystalline oxides' values were calculated beforehand in the DFT code, with the same PAW files. A threshold shift is the vacuum step of a blank, which is the same stack with a layer of HfO₂, less this stack's.", "check_against_measurements": "This method missed its check: for six elements, differences between mean shifts were 0.32 V off, where 0.25 was allowed and predicting no change gives 0.44. That supports a large change's direction, and not its size. The other quantities are unchecked. No measured shift was compared for Ge. Measured with Ti alone, in other stacks: about +0.25 V for 1 nm of its oxide (Maeng et al., Applied Physics Letters 96, 082905, 2010).", "limits": "There is no silicon channel, gate metal or fixed charge, and the layer was put at the interface by hand. The potentials have no explicit long-range electrostatics. PET-MAD's energies favour large dipoles more than r²SCAN's do, so it probably exaggerates differences between layers. The slab's free faces can set its gap. The melt's height is fixed by an assumed volume for each oxide, which the added thickness mostly repeats.", "note": "This is one small glass. Its step scatters from glass to glass by 0.6 to 1.2 V, depending on the layer, so only the mean of many is a prediction. A state's shares are as the DFT code divides it among the atoms, and another division would give other shares.", "zero_of_the_shifts": "The blank only adds HfO₂ to HfO₂, which should shift nothing, yet its vacuum step lies 0.26 ± 0.05 V from that of the stack with no layer, for an unknown cause. So the zero of these shifts is unsure by about that much, and those from the blank were mostly more negative than the measured ones. This layer's mean shift is negative from the blank and positive from the stack with no layer, so the calculation doesn't show which way it moves a threshold.", "threshold_shift_of_all_cells_V": {"mean": -0.078, "standard_error": 0.054, "cells": 124, "mean_from_the_stack_with_no_layer": 0.187}, "r2SCAN": {"vacuum_step_hafnia_less_silica_eV": -1.767, "slab_gap_eV": 3.1, "highest_filled_state_shares": {"Si": 0.01, "O": 0.95, "Hf": 0.04, "Ti": 0.0, "Ge": 0.0}, "lowest_empty_state_shares": {"Si": 0.01, "O": 0.25, "Hf": 0.02, "Ti": 0.72, "Ge": 0.0}, "threshold_shift_V": 0.371, "largest_force_left_eV_per_angstrom": 0.116, "dopants": {"Ge": {"effective_coordination_number": 3.98, "oxygen_bond_angstrom": 1.758, "share_of_its_oxygens_on_Si": 0.88, "share_of_its_oxygens_on_Hf": 0.0}, "Ti": {"effective_coordination_number": 4.23, "oxygen_bond_angstrom": 1.844, "share_of_its_oxygens_on_Si": 0.35, "share_of_its_oxygens_on_Hf": 0.5}}, "Si_O_Si_bridges": 38, "oxygens_on_one_Si": 20, "O_O_bonds": 0}, "structure_from_the_learned_potentials": {"cell_angstrom": [10.5, 10.5, 29.0], "elements": "Si O O Si O O O O O O O O O O Si O O O O Si O Si O Si O O O Si O O Si O Si Si O O O O O Si O O Si Si Si Si Si O O O O O O Si Si O O O Si Si Si Si O O O O O O Si Si O O O O Hf O O Hf Hf O O Hf O O O O O Hf Hf O O Hf Hf O O Hf O O O O O Hf O O O Hf Hf Hf O O Hf O O O Hf O O O O O O O O Hf O Hf Hf Hf Hf O O O O O O O O Hf Hf Hf Hf O O O O Ti O O Ti O O Ge O Ge O Ti O Ti O O O O Ti O O O Ti O", "tags": "100111110011010010000000101011011001100100010100000110010011110011111001221221222221111112221121211121212221121212221122112211212111221212221111111111111111111111111111", "positions_angstrom": [[5.743, 5.679, 9.872], [6.033, 1.217, 6.328], [3.886, 8.082, 8.643], [4.335, 6.847, 12.467], [9.818, 10.315, 12.354], [9.587, 7.557, 10.613], [0.919, 1.706, 11.596], [8.845, 3.622, 9.634], [4.447, 2.524, 8.054], [1.002, 2.716, 5.291], [2.965, 8.756, 15.656], [7.794, 2.722, 12.034], [8.086, 0.843, 8.013], [1.508, 7.627, 9.754], [3.244, 1.565, 8.584], [6.092, 9.52, 7.86], [4.612, 6.261, 10.935], [9.304, 9.105, 8.062], [6.905, 5.936, 6.056], [1.547, 9.244, 5.894], [5.449, 5.414, 8.306], [9.769, 4.477, 8.523], [0.288, 3.91, 7.423], [2.596, 6.413, 6.017], [6.639, 0.337, 12.239], [10.462, 9.365, 5.615], [7.908, 9.896, 10.152], [6.982, 0.121, 7.03], [3.203, 6.094, 13.305], [6.342, 4.268, 10.447], [2.14, 1.703, 5.905], [6.813, 4.637, 15.044], [6.352, 6.242, 14.765], [4.805, 9.402, 8.831], [7.857, 9.764, 5.961], [8.334, 5.344, 11.716], [5.394, 6.615, 15.986], [8.753, 5.523, 7.833], [1.642, 5.239, 5.419], [2.514, 2.009, 11.645], [5.622, 3.816, 6.155], [9.032, 7.354, 5.999], [8.516, 5.862, 6.269], [7.272, 1.56, 13.082], [4.952, 2.414, 6.503], [0.336, 0.254, 11.178], [9.152, 8.893, 6.427], [4.192, 6.049, 5.998], [2.104, 0.169, 5.353], [2.278, 7.878, 5.312], [9.487, 4.816, 5.408], [2.986, 1.99, 10.096], [3.321, 0.84, 12.493], [5.515, 5.344, 6.67], [2.284, 7.912, 8.395], [5.355, 9.497, 10.359], [2.138, 6.531, 7.572], [2.01, 1.713, 7.542], [8.9, 10.342, 9.001], [3.572, 9.566, 16.926], [0.425, 6.638, 10.423], [7.863, 3.948, 10.942], [3.814, 0.082, 8.421], [1.738, 9.137, 7.498], [0.224, 5.351, 9.486], [10.216, 0.43, 9.701], [6.926, 6.793, 9.781], [6.123, 1.952, 14.172], [6.745, 9.618, 11.203], [0.465, 4.179, 5.833], [3.65, 2.209, 5.556], [7.208, 8.269, 12.002], [7.354, 10.082, 23.643], [2.106, 3.071, 23.66], [7.442, 8.579, 19.474], [2.106, 10.076, 23.648], [4.549, 6.568, 23.709], [10.437, 6.555, 18.295], [5.978, 3.071, 22.169], [9.793, 3.075, 23.706], [7.353, 3.079, 23.636], [0.733, 10.077, 22.176], [9.795, 6.578, 23.7], [3.087, 2.848, 18.793], [9.595, 6.06, 16.534], [7.822, 6.956, 14.598], [1.241, 4.893, 18.052], [2.227, 1.14, 19.483], [7.438, 4.645, 19.65], [2.106, 6.578, 23.659], [4.549, 3.066, 23.704], [0.735, 3.078, 22.185], [2.576, 4.99, 19.619], [0.487, 7.297, 14.566], [10.118, 4.826, 21.891], [7.042, 1.373, 19.356], [2.142, 8.324, 21.697], [0.968, 8.18, 17.457], [6.244, 10.139, 20.059], [6.566, 2.082, 17.193], [7.39, 8.326, 21.692], [1.698, 4.935, 13.175], [10.117, 8.327, 21.885], [1.166, 6.604, 19.987], [2.145, 4.829, 21.704], [8.648, 8.326, 23.274], [3.398, 1.319, 23.282], [10.32, 3.232, 18.506], [3.81, 5.122, 17.839], [7.392, 4.834, 21.687], [2.651, 8.456, 19.674], [4.549, 10.069, 23.707], [9.302, 5.103, 19.132], [9.795, 10.076, 23.699], [8.645, 1.326, 23.271], [7.389, 1.327, 21.685], [4.076, 2.557, 15.893], [6.488, 6.52, 19.913], [10.117, 1.33, 21.887], [4.862, 1.32, 21.885], [3.475, 10.181, 20.055], [9.339, 8.106, 18.972], [4.867, 4.822, 21.894], [3.398, 8.318, 23.282], [9.108, 3.397, 16.532], [5.207, 6.691, 18.003], [8.645, 4.826, 23.274], [10.278, 9.875, 18.168], [5.98, 10.072, 22.174], [0.99, 3.233, 20.129], [1.434, 9.768, 13.888], [8.367, 10.419, 18.663], [2.142, 1.331, 21.697], [4.866, 8.32, 21.891], [6.714, 4.914, 17.766], [7.355, 6.578, 23.653], [0.925, 9.729, 19.915], [0.736, 6.577, 22.182], [5.984, 6.572, 22.179], [3.401, 4.82, 23.287], [2.822, 3.69, 16.872], [8.482, 2.762, 19.252], [3.917, 8.358, 17.979], [6.596, 8.11, 17.864], [0.442, 1.917, 14.298], [1.176, 8.675, 15.501], [3.858, 8.441, 12.478], [8.441, 1.074, 14.117], [5.429, 1.48, 15.793], [10.103, 4.667, 14.06], [1.612, 9.734, 11.148], [2.648, 9.701, 12.568], [1.824, 4.323, 15.174], [8.03, 6.993, 11.111], [10.286, 9.958, 15.905], [10.106, 0.339, 14.114], [3.734, 6.656, 19.814], [0.172, 3.328, 15.34], [6.102, 3.092, 20.046], [0.881, 6.102, 11.849], [1.019, 2.686, 16.863], [5.674, 6.505, 13.316], [7.31, 3.752, 16.517], [4.874, 10.37, 16.402], [2.45, 0.007, 17.651], [2.641, 3.455, 12.308], [9.49, 6.268, 14.807], [0.259, 1.243, 18.691]]}, "structure_after_r2SCAN": {"cell_angstrom": [10.5, 10.5, 29.0], "elements": "Si O O Si O O O O O O O O O O Si O O O O Si O Si O Si O O O Si O O Si O Si Si O O O O O Si O O Si Si Si Si Si O O O O O O Si Si O O O Si Si Si Si O O O O O O Si Si O O O O Hf O O Hf Hf O O Hf O O O O O Hf Hf O O Hf Hf O O Hf O O O O O Hf O O O Hf Hf Hf O O Hf O O O Hf O O O O O O O O Hf O Hf Hf Hf Hf O O O O O O O O Hf Hf Hf Hf O O O O Ti O O Ti O O Ge O Ge O Ti O Ti O O O O Ti O O O Ti O", "tags": "100111110011010010000000101011011001100100010100000110010011110011111001221221222221111112221121211121212221121212221122112211212111221212221111111111111111111111111111", "positions_angstrom": [[5.804, 5.687, 9.849], [6.033, 1.217, 6.328], [3.886, 8.082, 8.643], [4.516, 6.913, 12.435], [10.005, 10.203, 12.325], [9.602, 7.592, 10.619], [0.993, 1.674, 11.608], [8.872, 3.602, 9.611], [4.447, 2.524, 8.054], [1.002, 2.716, 5.291], [3.291, 8.834, 15.519], [7.932, 2.724, 11.983], [8.086, 0.843, 8.013], [1.498, 7.65, 9.747], [3.244, 1.565, 8.584], [6.092, 9.52, 7.86], [4.7, 6.307, 10.909], [9.304, 9.105, 8.062], [6.905, 5.936, 6.056], [1.547, 9.244, 5.894], [5.449, 5.414, 8.306], [9.769, 4.477, 8.523], [0.288, 3.91, 7.423], [2.596, 6.413, 6.017], [6.696, 0.372, 12.25], [10.462, 9.365, 5.615], [7.954, 9.956, 10.169], [6.982, 0.121, 7.03], [3.356, 6.207, 13.266], [6.395, 4.279, 10.442], [2.14, 1.703, 5.905], [7.143, 4.714, 14.944], [6.643, 6.3, 14.646], [4.805, 9.402, 8.831], [7.857, 9.764, 5.961], [8.388, 5.361, 11.686], [5.733, 6.696, 15.892], [8.753, 5.523, 7.833], [1.642, 5.239, 5.419], [2.577, 2.05, 11.631], [5.622, 3.816, 6.155], [9.032, 7.354, 5.999], [8.516, 5.862, 6.269], [7.449, 1.568, 13.031], [4.952, 2.414, 6.503], [0.474, 0.21, 11.132], [9.152, 8.893, 6.427], [4.192, 6.049, 5.998], [2.104, 0.169, 5.353], [2.278, 7.878, 5.312], [9.487, 4.816, 5.408], [2.996, 2.026, 10.078], [3.453, 0.924, 12.465], [5.515, 5.344, 6.67], [2.284, 7.912, 8.395], [5.379, 9.552, 10.349], [2.138, 6.531, 7.572], [2.01, 1.713, 7.542], [8.936, 10.357, 8.995], [3.94, 9.616, 16.783], [0.426, 6.658, 10.416], [7.922, 3.966, 10.918], [3.814, 0.082, 8.421], [1.738, 9.137, 7.498], [0.209, 5.366, 9.495], [10.287, 0.4, 9.684], [6.995, 6.79, 9.742], [6.396, 2.079, 14.16], [6.771, 9.664, 11.188], [0.465, 4.179, 5.833], [3.65, 2.209, 5.556], [7.207, 8.297, 11.961], [7.786, 10.158, 23.522], [2.538, 3.147, 23.54], [7.818, 8.66, 19.354], [2.538, 10.152, 23.528], [4.982, 6.644, 23.589], [10.807, 6.635, 18.192], [6.411, 3.147, 22.048], [10.226, 3.151, 23.586], [7.786, 3.154, 23.516], [1.166, 10.152, 22.056], [10.227, 6.654, 23.58], [3.452, 2.93, 18.669], [9.798, 6.196, 16.49], [8.094, 7.036, 14.416], [1.602, 4.984, 17.914], [2.622, 1.195, 19.354], [7.824, 4.724, 19.536], [2.538, 6.654, 23.538], [4.982, 3.142, 23.584], [1.168, 3.154, 22.065], [2.957, 5.057, 19.487], [0.805, 7.301, 14.536], [10.551, 4.902, 21.77], [7.418, 1.454, 19.235], [2.574, 8.4, 21.576], [1.376, 8.261, 17.4], [6.634, 10.225, 19.945], [6.902, 2.166, 17.116], [7.822, 8.402, 21.571], [1.864, 5.04, 13.12], [10.549, 8.403, 21.764], [1.552, 6.674, 19.876], [2.577, 4.904, 21.583], [9.08, 8.402, 23.153], [3.83, 1.395, 23.161], [10.688, 3.306, 18.426], [4.166, 5.199, 17.696], [7.824, 4.91, 21.567], [3.018, 8.513, 19.534], [4.981, 10.144, 23.586], [9.688, 5.184, 19.049], [10.227, 10.152, 23.579], [9.077, 1.402, 23.15], [7.821, 1.403, 21.564], [4.346, 2.544, 15.826], [6.884, 6.603, 19.804], [10.55, 1.405, 21.766], [5.294, 1.395, 21.764], [3.868, 10.233, 19.898], [9.721, 8.192, 18.879], [5.3, 4.898, 21.773], [3.83, 8.394, 23.162], [9.438, 3.472, 16.467], [5.575, 6.763, 17.902], [9.078, 4.902, 23.153], [10.632, 9.961, 18.068], [6.412, 10.148, 22.054], [1.388, 3.337, 20.011], [1.651, 9.796, 13.816], [8.735, 10.503, 18.545], [2.574, 1.407, 21.576], [5.298, 8.396, 21.771], [7.072, 4.989, 17.659], [7.788, 6.653, 23.532], [1.333, 9.822, 19.805], [1.168, 6.653, 22.061], [6.417, 6.648, 22.058], [3.833, 4.895, 23.166], [3.147, 3.774, 16.752], [8.859, 2.842, 19.166], [4.267, 8.41, 17.832], [6.957, 8.193, 17.754], [0.654, 1.895, 14.26], [1.498, 8.714, 15.423], [4.091, 8.524, 12.478], [8.639, 1.045, 14.027], [5.74, 1.522, 15.752], [10.344, 4.713, 14.059], [1.82, 9.774, 11.067], [2.857, 9.761, 12.49], [2.113, 4.347, 15.067], [8.053, 7.015, 11.105], [10.573, 9.968, 15.854], [10.311, 0.319, 14.052], [4.125, 6.723, 19.688], [0.476, 3.342, 15.27], [6.492, 3.174, 19.93], [0.918, 6.152, 11.84], [1.356, 2.751, 16.783], [5.861, 6.475, 13.241], [7.643, 3.825, 16.414], [5.28, 10.356, 16.258], [2.857, 0.103, 17.503], [2.695, 3.518, 12.244], [9.749, 6.339, 14.749], [0.634, 1.314, 18.599]]}, "run_times": ["melt and quench of 2 cells with the learned potential PET-MAD, 64 runs (168 atoms): 2,078 to 5,121 s each on 4 vCPUs (AMD EPYC, Intel Xeon).", "r²SCAN relaxation, 128 runs (168 atoms): 101 to 669 s each on 16 vCPUs (AMD EPYC, Intel Xeon).", "HSE06 single point, 4 runs (168 atoms): 376 to 597 s each on 16 vCPUs (AMD EPYC)."]}